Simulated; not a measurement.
{"formula": "SrCa2PN", "space_group": "P4/mmm", "property": "refractive index and optical absorption", "method": {"name": "r²SCAN by independent particles, moved to HSE06's gap, without excitons, local fields, phonons or spin–orbit coupling", "program": "dft", "known_error": "In our tests on 54 crystals with direct gaps over 1.2 eV, it missed the refractive index measured below the gap by 3% on average, while Abbe numbers were about a quarter too high, and absorption near the edge was often only half the measured."}, "notes": ["The onsets share the error of HSE06's gap. In our tests on 150 semiconductors to which it gave 1 to 4 eV, HSE06 missed the measured gap by 0.3 eV on average, and was up to about 1 eV too narrow in ionic ones."], "caution": "Some of these results are doubtful; see the notes after them.", "values": {"refractive_index_at_long_wavelengths": 2.64, "electronic_permittivity": 6.97, "refractive_index_at_589_nm": 2.95, "refractive_index_at_589_nm_by_polarisation": {"across c": 2.93, "along c": 2.99}, "birefringence_at_long_wavelengths": 0.141, "birefringence_at_589_nm": 0.069, "abbe_number": null, "onset_of_direct_absorption_at_1_per_μm_eV": 1.27, "onset_above_band_gap_eV": 0.1, "onset_of_direct_absorption_at_10_per_μm_eV": 2.59, "direct_absorption_at_589_nm_per_μm": 3.3, "efficiency_of_an_ideal_solar_cell_0.5_μm_thick_by_direct_absorption_percent": 27.9}, "structure": {"cell": {"a": 4.726, "c": 5.028}, "sites": [["Sr", "1a", 0, 0, 0], ["Ca", "2e", 0, 0.5, 0.5], ["P", "1c", 0.5, 0.5, 0], ["N", "1b", 0, 0, 0.5]], "relaxed_in": "r²SCAN", "starting_structure": "a calculated one from the Alexandria database"}, "ground_state": {"method": "r²SCAN", "program": "dft", "energy_above_hull_meV_per_atom": 57, "magnetic_order": "none"}, "notes_on_the_results": {"notes": ["Every transition is moved up by 0.45 eV, which makes the least direct gap 1.17 eV, as in HSE06. That is also its band gap.", "The transition across r²SCAN's least direct gap, at Γ, is weak: its Kane energy 2|p|²/m is 0.92 eV, as a mean over polarisations (0.00 across c and 2.8 along c). The first transition at that point whose mean Kane energy is 1 eV or more lies 0.42 eV higher.", "Some polarisation reaches 1 per μm at 1.18 eV, and at 1.62 eV all of them do, a spread of 0.44 eV. By axis, it is first reached at 1.62 eV across c and 1.18 eV along c.", "Up to 8 eV, the mean ε₂, smoothed by 0.1 eV, has peaks of 13 at 4.9 eV and 3.8 at 7.0 eV.", "Light of 589 nm lies above the direct gap, so the index there is the real part of a complex one, which we haven't tested and which can change fast with the wavelength. The mean index rises by 0.4310 from 656 to 486 nm, for an Abbe number of 4.5, which doesn't count, since the crystal absorbs at or near those wavelengths.", "Sunlight (AM1.5G) offers 41.4 mA/cm² above the band gap of 1.17 eV, of which a film 500 nm thick on a mirror, with no reflection at its front, absorbs 34.8. With only the radiative loss of a perfect absorber with that gap, a film's efficiency would be 27.9%.", "The remaining notes are on the crystal's structure and ground state.", "At its size, the gap in r²SCAN is typically 20 to 40% too narrow, by our tests, and can be under half the real one."]}, "run_times": {"this_property": ["HSE06 single point (5 atoms, 128 k-points): 9 s on 16 vCPUs (AMD EPYC).", "r²SCAN single point with independent-particle optics (5 atoms, 288 k-points, 144-point k-mesh for the optics, 57 bands, k·p interpolation between the k-points): 35 s on 4 vCPUs (AMD EPYC).", "r²SCAN single point with independent-particle optics (5 atoms, 288 k-points, 1 k-point for the optics, 23 empty bands): 10 s on 4 vCPUs (AMD EPYC).", "Together these used 5.4 vCPU-minutes."]}}